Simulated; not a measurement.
{"fragment": "CHCHCCH2O", "formula": "C4H4O", "face": "Ru(10-11)", "about": "Part of a network of reactions for the thermal atomic layer deposition of Ru on itself. The slab was cut from the crystal at rev-vdW-DF2's lattice (a = 2.711, c = 4.276 Å), and is 6.5 Å thick, with its lowest 50% of atoms held. In rev-vdW-DF2 its surface energy is 10% above that of the lowest face that was tried, (0001). In rev-vdW-DF2's tests of this slab with Cl, CO and an adatom, a finer k-mesh than the energies' moved an energy of adsorption by up to 0.02 eV (1.0%), a wider cell (where the site was the same) by 0.008 eV (0.4%), and more held layers by 0.09 eV (4.8%), where the percentages are of those energies' mean size.", "method": "Plane-wave PAW DFT. rev-vdW-DF2 made the structures and vibrations, from starts that learned potentials proposed, and r²SCAN+rVV10, optB88-vdW and RPBE are single points on those structures. optB88-vdW is close kin to rev-vdW-DF2, so their agreement shows little, and RPBE has no dispersion, so it binds large fragments too weakly. A star marks what is adsorbed. Each fragment is alone in its cell on a clean face, where a film that grows is crowded and rough. Energies are electronic, with no zero-point energy unless they say so. The slab is Ru56, with its lowest 28 atoms held, in a cell of 0.93 nm² by 22.5 Å, with a dipole correction. Its k-mesh is 2×2 shifted for structures and 3×3 for energies, which are extrapolated from a Gaussian smearing of 0.2 eV. Each energy had a search for lower electronic states. rev-vdW-DF2's also tested for a magnet, and the other methods have spin only where it found one. Free molecules and solids were relaxed in rev-vdW-DF2 too, in cells and meshes of their own, and each method has one cutoff for them and the slab. Atoms count as bonded within 1.22 times the sum of their covalent radii plus 0.1 Å, and hollows of different stacking aren't told apart. Wavenumbers are with the slab held still, so by the reduced mass the stretch of a bond to one of its atoms is too low, by up to about half where that atom is much the lighter.", "search": "The learned potential PET-MAD relaxed 112 starts, which were made by docking it at random sites. It then tried 96 changes to the lowest. Another learned potential relaxed 144 more starts. DFT relaxed 4 of the proposed structures.", "known_errors": ["Against 9 binding energies of H, O and small molecules on Ru, Rh and Ir, derived from measurements, the mean absolute error was 0.33 eV (29% of the mean size) in rev-vdW-DF2, 0.49 (43%) in r²SCAN+rVV10, 0.33 (29%) in optB88-vdW and 0.29 (25%) in RPBE. In rev-vdW-DF2, all of them were too strong. RPBE's error is mostly that of NH₃ and two alkanes, which it binds too weakly or not at all. In rev-vdW-DF2, 7 differences between them of over 0.2 eV (0.61 on average) were 25% off, and 100% had the right sign. So rev-vdW-DF2 missed our pass mark (0.2 eV and 25%, with differences under 50% off and 85% right in sign). Trends between faces are barely tested. No measured case had a halogen, a precursor or a large ligand, or was on Mo or a compound.", "A random 75 early fragments were searched again, about three times as hard and from another seed. In rev-vdW-DF2 that found a state over 0.1 eV lower (3% of a mean formation energy) in 6 of them, by at most 0.8 eV. The larger ones among them had had about 50 to 65 starts on PET-MAD, where later ones have 112."], "first_starts_that_became_something_else_on_PET-MAD": {"CHCHCCHO* + H*": 11, "CHCHCHCHO*": 5, "CHCHCCO* + 2 H*": 4, "CCHCCH2O* + H*": 2, "others": 3}, "formation_energy_eV": {"reaction": "4 CH4(g) + H2O(g) → CHCHCCH2O* + 7 H2(g)", "rev-vdW-DF2": 2.75, "r²SCAN+rVV10": 3.1, "optB88-vdW": 2.75, "RPBE": 4.71, "range": "1.96 eV, 59% of their mean size (0.35 eV without RPBE)", "signs": "agree"}, "in_rev-vdW-DF2": {"bonded": "C to 2 Ru (×2); C to 1 Ru; O to 2 Ru", "bonds_to_the_slab_Å": {"C1–Ru(s)": [2.05, 2.12], "C3–Ru(s)": [2.47], "C5–Ru(s)": [2.04, 2.13], "O9–Ru(s)": [2.07, 2.08]}, "own_bonds_Å": {"C1–H2": 1.1, "C1–C3": 1.44, "C3–H4": 1.1, "C3–C5": 1.43, "C5–C6": 1.51, "C6–H7": 1.11, "C6–H8": 1.11, "C6–O9": 1.44}, "bader_charge_e": -1.07, "bader_charges_e": {"C1": -0.33, "H2": 0.04, "C3": -0.09, "H4": 0.03, "C5": -0.3, "C6": 0.49, "H7": 0.02, "H8": 0.03, "O9": -0.97}, "work_function_eV": {"clean": 5.2, "with_it": 4.6}, "d_band_centre_of_the_bonded_atoms_when_clean_eV": -1.38, "largest_move_of_a_slab_atom_Å": 0.1, "wavenumbers_cm-1": "152 194 220 333 345 367 377 443 477 505 605 672 857 927 937 994 1063 1160 1168 1195 1295 1357 1406 2872 2910 2948 2974", "poses_and_their_eV_above_it_on_the_structures_mesh": [["C to 2 Ru (×2); C to 1 Ru; O to 2 Ru", 0.0], ["C to 2 Ru; C to 1 Ru (×2); O to 2 Ru", 0.28], ["C to 2 Ru (×2); C to 1 Ru; O to 2 Ru", 0.33]], "structure_Å": "C1 0.00 0.00 1.50; H2 -0.03 -0.81 2.25; C3 -0.42 1.30 1.98; H4 -0.99 1.33 2.93; C5 0.07 2.53 1.45; C6 0.07 3.78 2.29; H7 -0.78 3.78 3.01; H8 1.01 3.85 2.87; O9 -0.02 4.96 1.49; Ru(s) 1.11 -0.30 -0.20; Ru(s) -1.56 -0.31 0.10; Ru(s) -1.56 2.38 0.09; Ru(s) 1.15 2.42 -0.28; Ru(s) 1.14 5.12 -0.23; Ru(s) -1.55 5.14 0.10"}, "run_times": ["a search for a fragment's poses with the learned potential PET-MAD (65 atoms): 468 s on 16 vCPUs (Intel Xeon).", "relaxations with a learned potential, and not DFT (65 atoms): 26 s on one shared H100.", "rev-vdW-DF2 relaxation of a slab, 5 runs (56 to 65 atoms): 27 to 69 s each on 16 vCPUs (AMD EPYC).", "rev-vdW-DF2 single point on a slab, with a search for lower electronic states, 3 runs (56 to 65 atoms): 19 to 451 s each on 16 vCPUs (AMD EPYC, Intel Xeon).", "r²SCAN+rVV10 single point on a slab, with a search for lower electronic states, 2 runs (56 to 65 atoms): 134 to 168 s each on 16 vCPUs (AMD EPYC).", "optB88-vdW single point on a slab, with a search for lower electronic states, 2 runs (56 to 65 atoms): 45 to 64 s each on 16 vCPUs (AMD EPYC, Intel Xeon).", "RPBE single point on a slab, with a search for lower electronic states, 2 runs (56 to 65 atoms): 36 to 65 s each on 16 vCPUs (AMD EPYC, Intel Xeon).", "rev-vdW-DF2 force constants of an adsorbate by finite differences in the DFT code, 2 runs (65 atoms): 402 to 794 s each on 16 vCPUs (Intel Xeon)."]}